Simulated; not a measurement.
{"formula": "Sc2InSe", "space_group": "P6_3/mmc", "property": "surface energy and work function", "of": {"face": "(1 0 -1 0)", "termination": "In (out of Sc2In), with 2 Sc (out of Sc2In) at 1.07 Å and 2 Se at 2.13 Å beneath it as cut"}, "method": {"name": "r²SCAN on a slab", "program": "dft", "known_error": "In our r²SCAN tests, work functions were 0.2 eV too low on average and up to 0.7 (37 faces of 16 crystals), and five elements' mean surface energies within 21% of measurement; compounds' are untested."}, "notes": ["The surface stress is rough: in our test on one face of a metal, it went from 0.8 to 1.9 N/m with the mesh and the thickness.", "The cut isn't flat, but goes round some atoms.", "The cut breaks 14.2 Sc–Sc (3.69 Å), 7.1 Sc–In (3.06 Å) and 7.1 Sc–Se (2.67 Å) bonds per nm², besides 7.1 In–In (3.69 Å) contacts, for the two new faces together.", "The slab is bare and stoichiometric. A learned potential (PET-OMat) chose its cut and starting positions, from which r²SCAN relaxed it. A reconstruction may have been missed, and no other thickness was tried."], "caution": "Some of these results are doubtful; see the notes after them.", "values": {"surface_energy_J_per_m2": 0.71, "work_function_eV": 3.29, "tensile_surface_stress_averaged_over_directions_N_per_m": 0.4, "outer_atoms_move_out_from_slab_middle_A": {"In": -1.07}}, "structure": {"cell": {"a": 3.691, "c": 15.27}, "sites": [["Sc", "4f", "1/3", "2/3", 0.6059], ["In", "2c", "1/3", "2/3", 0.25], ["Se", "2a", 0, 0, 0]], "relaxed_in": "r²SCAN", "starting_structure": "a calculated one from the Alexandria database", "slab": {"atoms": 32, "thickness_A": 12.8, "surface_cell": {"a": 3.69, "b": 15.27, "gamma": 90.0}}}, "ground_state": {"method": "r²SCAN", "program": "dft", "energy_above_hull_meV_per_atom": 62, "magnetic_order": "none"}, "notes_on_the_results": {"notes": ["Relaxing moves In atoms by up to 1.1 Å, so the values are of a face that has rearranged, and may no longer end as it was cut."]}, "run_times": {"this_property": ["The learned potential PET-OMat, first guess at the structure, which DFT may not use (8 atoms): 8 s on 4 vCPUs (Intel Xeon).", "The learned potential PET-OMat, screening and relaxations of candidate slabs, 3 runs (at most 112 atoms): from 24 s (1 face) to 4.2 min (13 faces) on 16 vCPUs, summing to 6.6 min.", "r²SCAN relaxation in a fixed cell, 4 runs (cell with vacuum): from 17 s (16 atoms, 60 k-points, 5 steps) to 3.7 min (64 atoms, 15 k-points, 6 steps) on 16 vCPUs, summing to 7.0 min.", "r²SCAN relaxation in a fixed cell (8 atoms, 100 k-points, cell with vacuum, 4 steps): 52 s on 4 vCPUs (Intel Xeon).", "r²SCAN single point, 6 runs: from 26 s (16 atoms, 135 k-points, cell with vacuum) to 4.0 min (64 atoms, 32 k-points, cell with vacuum) on 16 vCPUs, summing to 12 min.", "r²SCAN single point, 4 runs (8 atoms): from 16 s (1,125 k-points) to 1.8 min (1,260 k-points) on 4 vCPUs (Intel Xeon), summing to 3.8 min.", "Together these used 7.2 vCPU-hours.", "These runs were for 5 cuts of its faces together."]}}